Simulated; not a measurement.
{"material": "amorphous Al₂O₃ on InGaAs₂", "family": "amorphous oxides melted in DFT on cubic channels", "design": {"channel": "InGaAs2", "host": "Al", "guest": null, "share": 0.1, "nitrogen": 0}, "what": "one periodic stack of amorphous Al₂O₃ and InGaAs₂(001), with two interfaces", "formula": "Al68Ga24In24As40O114", "method": "A stack is periodic, with two abrupt interfaces on InGaAs₂(001), and has no native oxide, interlayer, hydrogen or fixed charge. Both of the channel's faces end in Ga and In. The insulator has just enough extra anions to take the electrons of the faces' cut bonds. The channel is an unstrained, ordered cell of eight atoms, and not a random alloy. The insulator was first melted and quenched between the faces by the learned potential PET-MAD. It was melted again by Langevin dynamics in r²SCAN (420 eV, Γ point, steps of 3 fs, every mass set to 25 u), for 3.6 ps at 4500 K, and cooled over 8.1 ps. The channel was held as the potential had left it, and its outer three planes were freed below 1100 K. Then r²SCAN relaxed it for up to about eight steps at one k-point, with the channel's inner planes held, and lined up the two sides by the potentials at their atoms. The insulator's edges are medians over 6 cells of the glass alone, which PET-MAD quenched and r²SCAN relaxed. They are from PBE0 with 1/ε∞ of exact exchange, in one snapshot of PET-MAD's zero-point and 300 K vibrations. The channel's edges are HSE06's at r²SCAN's lattice, with the valence edge raised as spin–orbit coupling raises r²SCAN's. The code is our DFT code, but for the channel's lattice and spin–orbit shift and the glass's ε∞, which are VASP's.", "check_against_measurements": {"summary": "This method failed its check, on eight pairs whose measured values were already known, all by internal photoemission in one group. The insulator's conduction edge over the channel's valence edge was 0.46 eV off about its mean miss (root mean square), where 0.35 was asked. The same stacks gave about 0.6 without the DFT melt, and one value for every pair would give 0.22. The edge lay 0.4 eV too low on silicon, on average, with ZrO₂'s 0.9 eV too low, and 0.4 eV too high on Ge and GaAs. Barriers for holes weren't scored. The channel's gap, which the barrier for electrons subtracts, is unchecked, as are the density, the permittivity and the bonds.", "properties": {}}, "caveats": ["The channel's faces keep much of the shape that the potential gave them. In trials, about three quarters of silicon's bonds to the insulator outlasted the DFT melt, and a third of Ge's and GaAs's. A silica-rich glass may melt only in part, as half or more of a silica layer's bonds outlasted it too.", "A stack has a gap if r²SCAN gives it over 0.3 eV at its one k-point. The others are averaged in, and the mean is unsound if they are the majority.", "By our own rule, a cell is partly crystallised if its cations' strongest Bragg peak is over half a perfect crystal's. Glassy ones have 0.15 to 0.4 of it, and some lie between.", "The hybrid's gaps of these glasses can miss those of real films by about 2 eV either way. Silica's is 9.9 eV against a measured 8.9 (Afanas'ev and Stesmans, 2000)."], "against_photoemission": "In this design's mean, the insulator's conduction edge over the channel's valence edge is within 0.1 eV of one group's measured value, and the barrier for holes is 1.15 eV above what follows from that group's gap of the insulator. Without the DFT melt, the insulator's conduction edge over the channel's valence edge is 0.13 eV above one group's measured value, and the barrier for holes is 1.07 eV above what follows from that group's gap of the insulator.", "this_stack": {"electron_barrier_ev": 2.798, "hole_barrier_ev": 3.931, "r2scan_gap_at_one_k_point_ev": 1.083}, "mean_of_all_stacks": {"electron_barrier_ev": 2.981, "hole_barrier_ev": 3.748, "percent_with_a_gap": 100.0}, "partly_crystallised": false, "strongest_bragg_peak_of_the_cations": 0.185, "mean_atom_of_the_channel_faces": {"bonds_to_insulator_anions": 2.125, "bonds_to_insulator_cations": 0.375, "bonds_along_the_face": 0.0, "share_with_under_four_bonds": 0.062}, "largest_force_left_ev_angstrom": 0.192, "without_the_dft_melt": {"electron_barrier_ev": 2.907, "hole_barrier_ev": 3.822}, "share_of_face_bonds_that_outlasted_the_dft_melt": 0.31, "share_of_insulator_bonds_that_outlasted_it": 0.14, "oxygen_oxygen_bonds": 0, "structure_from_learned_potential": {"lattice_angstrom": [[11.782, 0.0, 0.0], [0.0, 11.782, 0.0], [0.0, 0.0, 31.844]], "sites_fractional": [["Ga", 0.0221, 0.0059, 0.468], ["In", 0.2448, 0.2487, 0.4655], ["Ga", 0.9665, 0.5115, 0.4663], ["In", 0.2678, 0.7786, 0.4404], ["Ga", 0.4944, 0.9945, 0.4536], ["In", 0.7218, 0.2112, 0.4677], ["Ga", 0.4912, 0.4767, 0.481], ["In", 0.7729, 0.7752, 0.4572], ["As", 0.1036, 0.382, 0.4242], ["As", 0.3865, 0.1394, 0.4157], ["As", 0.1095, 0.893, 0.4076], ["As", 0.3957, 0.6131, 0.4185], ["As", 0.6104, 0.37, 0.4235], ["As", 0.8883, 0.1231, 0.4222], ["As", 0.6152, 0.8716, 0.4105], ["As", 0.8849, 0.6309, 0.4119], ["Ga", 0.9983, 0.2523, 0.3733], ["In", 0.2592, 0.0117, 0.3679], ["Ga", 0.0036, 0.7523, 0.3671], ["In", 0.2471, 0.4992, 0.3729], ["Ga", 0.5046, 0.257, 0.3702], ["In", 0.7554, 0.0044, 0.3702], ["Ga", 0.4989, 0.743, 0.3687], ["In", 0.7438, 0.4946, 0.3724], ["As", 0.1151, 0.125, 0.3237], ["As", 0.385, 0.375, 0.3237], ["As", 0.1151, 0.625, 0.3237], ["As", 0.385, 0.875, 0.3237], ["As", 0.6151, 0.125, 0.3237], ["As", 0.885, 0.375, 0.3237], ["As", 0.6151, 0.625, 0.3237], ["As", 0.885, 0.875, 0.3237], ["Ga", 0.0, 0.0, 0.2775], ["In", 0.25, 0.25, 0.2775], ["Ga", 0.0, 0.5, 0.2775], ["In", 0.25, 0.75, 0.2775], ["Ga", 0.5, 0.0, 0.2775], ["In", 0.75, 0.25, 0.2775], ["Ga", 0.5, 0.5, 0.2775], ["In", 0.75, 0.75, 0.2775], ["As", 0.1151, 0.375, 0.2312], ["As", 0.385, 0.125, 0.2312], ["As", 0.1151, 0.875, 0.2312], ["As", 0.385, 0.625, 0.2312], ["As", 0.6151, 0.375, 0.2312], ["As", 0.885, 0.125, 0.2312], ["As", 0.6151, 0.875, 0.2312], ["As", 0.885, 0.625, 0.2312], ["Ga", 0.0, 0.25, 0.185], ["In", 0.25, 0.0, 0.185], ["Ga", 0.0, 0.75, 0.185], ["In", 0.25, 0.5, 0.185], ["Ga", 0.5, 0.25, 0.185], ["In", 0.75, 0.0, 0.185], ["Ga", 0.5, 0.75, 0.185], ["In", 0.75, 0.5, 0.185], ["As", 0.1151, 0.125, 0.1387], ["As", 0.385, 0.375, 0.1387], ["As", 0.1151, 0.625, 0.1387], ["As", 0.385, 0.875, 0.1387], ["As", 0.6151, 0.125, 0.1387], ["As", 0.885, 0.375, 0.1387], ["As", 0.6151, 0.625, 0.1387], ["As", 0.885, 0.875, 0.1387], ["Ga", 0.0006, 0.0027, 0.0921], ["In", 0.2518, 0.2484, 0.0938], ["Ga", 0.9996, 0.5027, 0.0926], ["In", 0.2515, 0.7513, 0.0918], ["Ga", 0.4987, 0.9981, 0.0917], ["In", 0.7506, 0.2511, 0.0948], ["Ga", 0.4996, 0.5064, 0.0923], ["In", 0.7539, 0.7484, 0.0905], ["As", 0.1239, 0.3819, 0.05], ["As", 0.3886, 0.1312, 0.0465], ["As", 0.1323, 0.8964, 0.0448], ["As", 0.3881, 0.6336, 0.0448], ["As", 0.6439, 0.4027, 0.0515], ["As", 0.8772, 0.1239, 0.0454], ["As", 0.6168, 0.8742, 0.0437], ["As", 0.8941, 0.6285, 0.0433], ["Ga", 0.9826, 0.2729, 0.0108], ["In", 0.2792, 0.9976, 0.9921], ["Ga", 0.0354, 0.7506, 0.0062], ["In", 0.2517, 0.5081, 0.9992], ["Ga", 0.5325, 0.2627, 0.0173], ["In", 0.7182, 0.0278, 0.9987], ["Ga", 0.5125, 0.7498, 0.9922], ["In", 0.7683, 0.5102, 0.9873], ["O", 0.7914, 0.4565, 0.5767], ["O", 0.218, 0.0505, 0.9316], ["O", 0.3605, 0.1462, 0.8416], ["Al", 0.5217, 0.2042, 0.9346], ["O", 0.0694, 0.6453, 0.5945], ["O", 0.7709, 0.6369, 0.9353], ["Al", 0.0243, 0.7666, 0.5086], ["O", 0.4174, 0.5091, 0.7527], ["Al", 0.75, 0.1617, 0.575], ["Al", 0.9425, 0.4791, 0.7333], ["Al", 0.0312, 0.0665, 0.6367], ["O", 0.5923, 0.4227, 0.6152], ["Al", 0.3729, 0.0765, 0.7931], ["O", 0.2678, 0.999, 0.5569], ["O", 0.2418, 0.6461, 0.7018], ["O", 0.277, 0.2864, 0.6981], ["Al", 0.3876, 0.8563, 0.837], ["O", 0.9485, 0.8084, 0.9606], ["Al", 0.219, 0.6801, 0.8394], ["O", 0.4887, 0.91, 0.709], ["O", 0.6708, 0.7143, 0.8615], ["Al", 0.1485, 0.3221, 0.7293], ["Al", 0.8781, 0.7176, 0.6824], ["O", 0.3768, 0.4729, 0.6649], ["O", 0.9455, 0.1549, 0.6702], ["O", 0.6094, 0.4288, 0.5224], ["Al", 0.1516, 0.0919, 0.5414], ["Al", 0.1308, 0.5153, 0.7936], ["O", 0.9031, 0.8514, 0.7131], ["O", 0.081, 0.6279, 0.8331], ["O", 0.5837, 0.6052, 0.976], ["Al", 0.9131, 0.9521, 0.5601], ["Al", 0.3594, 0.6471, 0.5534], ["O", 0.9887, 0.035, 0.9147], ["O", 0.7705, 0.0141, 0.5562], ["O", 0.747, 0.2085, 0.8965], ["Al", 0.0928, 0.1331, 0.9206], ["O", 0.4477, 0.1595, 0.7558], ["Al", 0.8965, 0.7035, 0.9256], ["O", 0.6749, 0.4276, 0.9394], ["Al", 0.7811, 0.8376, 0.7478], ["O", 0.1296, 0.8946, 0.7434], ["Al", 0.1419, 0.6071, 0.9291], ["O", 0.136, 0.4457, 0.6868], ["Al", 0.5645, 0.3515, 0.5661], ["Al", 0.8122, 0.7396, 0.8425], ["O", 0.4267, 0.623, 0.6031], ["O", 0.6415, 0.5104, 0.7135], ["Al", 0.9926, 0.7665, 0.6089], ["O", 0.2465, 0.5377, 0.5475], ["Al", 0.3701, 0.582, 0.7056], ["O", 0.3657, 0.3835, 0.4952], ["O", 0.1044, 0.9931, 0.6764], ["O", 0.5717, 0.0469, 0.9113], ["O", 0.8497, 0.5853, 0.8389], ["Al", 0.7362, 0.5215, 0.5265], ["O", 0.742, 0.7298, 0.7105], ["O", 0.7108, 0.1311, 0.6332], ["O", 0.0341, 0.4249, 0.8209], ["O", 0.5039, 0.2237, 0.6706], ["O", 0.3693, 0.8552, 0.6344], ["O", 0.1668, 0.811, 0.502], ["Al", 0.3721, 0.5425, 0.8952], ["O", 0.3405, 0.4245, 0.8619], ["Al", 0.6857, 0.3467, 0.8949], ["Al", 0.5492, 0.8997, 0.7569], ["O", 0.965, 0.3968, 0.8908], ["O", 0.8127, 0.4479, 0.7599], ["O", 0.3155, 0.0608, 0.6966], ["O", 0.1632, 0.0913, 0.4843], ["O", 0.3717, 0.5141, 0.9497], ["Al", 0.0456, 0.8696, 0.7], ["O", 0.24, 0.0355, 0.779], ["O", 0.9136, 0.3941, 0.98], ["Al", 0.2995, 0.3897, 0.5459], ["O", 0.1443, 0.4642, 0.9446], ["Al", 0.1175, 0.2935, 0.5818], ["Al", 0.2855, 0.8876, 0.5195], ["Al", 0.9556, 0.1874, 0.7267], ["O", 0.1262, 0.2167, 0.877], ["O", 0.9244, 0.2081, 0.8305], ["O", 0.1075, 0.1688, 0.7328], ["O", 0.7812, 0.2167, 0.7183], ["O", 0.5969, 0.2099, 0.5761], ["Al", 0.1501, 0.9226, 0.797], ["Al", 0.3417, 0.4411, 0.7998], ["Al", 0.4916, 0.9205, 0.9246], ["O", 0.0269, 0.4011, 0.5614], ["O", 0.9529, 0.8059, 0.5553], ["O", 0.8606, 0.4489, 0.5036], ["Al", 0.0262, 0.3006, 0.8522], ["O", 0.6913, 0.616, 0.4838], ["O", 0.4705, 0.6217, 0.5159], ["Al", 0.4567, 0.4829, 0.6193], ["O", 0.2407, 0.8256, 0.8252], ["O", 0.972, 0.9477, 0.6116], ["Al", 0.3919, 0.1916, 0.7027], ["Al", 0.4093, 0.2865, 0.8647], ["O", 0.5121, 0.9605, 0.5529], ["O", 0.056, 0.2389, 0.9588], ["O", 0.454, 0.3338, 0.81], ["O", 0.6062, 0.1584, 0.9802], ["O", 0.2209, 0.3686, 0.6076], ["Al", 0.9104, 0.9201, 0.9235], ["O", 0.0442, 0.7462, 0.6678], ["O", 0.3857, 0.9396, 0.884], ["O", 0.5943, 0.7688, 0.7748], ["Al", 0.5605, 0.4827, 0.7577], ["Al", 0.407, 0.9641, 0.6705], ["Al", 0.5238, 0.4773, 0.9515], ["Al", 0.3194, 0.0801, 0.8911], ["Al", 0.1016, 0.5996, 0.6949], ["O", 0.5488, 0.2915, 0.8876], ["O", 0.3814, 0.1967, 0.9152], ["Al", 0.6396, 0.9685, 0.5289], ["O", 0.6217, 0.547, 0.8026], ["O", 0.3499, 0.7946, 0.5553], ["O", 0.8304, 0.8076, 0.7967], ["O", 0.4162, 0.9012, 0.9723], ["Al", 0.3999, 0.9417, 0.5863], ["O", 0.0031, 0.6131, 0.9088], ["O", 0.6167, 0.0634, 0.4855], ["O", 0.6882, 0.6442, 0.5606], ["O", 0.4538, 0.9485, 0.799], ["Al", 0.0218, 0.3807, 0.941], ["O", 0.7891, 0.2412, 0.5276], ["Al", 0.6044, 0.6959, 0.5184], ["Al", 0.8178, 0.2225, 0.6533], ["O", 0.1501, 0.6707, 0.9784], ["O", 0.9308, 0.5754, 0.6904], ["Al", 0.6286, 0.6642, 0.9152], ["O", 0.4878, 0.333, 0.9682], ["O", 0.2083, 0.2625, 0.5371], ["Al", 0.1836, 0.0393, 0.7239], ["O", 0.4869, 0.6656, 0.6851], ["O", 0.4401, 0.7205, 0.8409], ["Al", 0.2519, 0.3927, 0.6598], ["Al", 0.7147, 0.7122, 0.6083], ["Al", 0.0913, 0.5493, 0.5556], ["O", 0.8643, 0.2475, 0.5982], ["O", 0.6899, 0.9658, 0.7494], ["O", 0.0405, 0.9694, 0.8264], ["O", 0.0103, 0.0293, 0.5293], ["O", 0.9902, 0.3364, 0.7319], ["Al", 0.983, 0.5326, 0.859], ["O", 0.6739, 0.1741, 0.7977], ["O", 0.8782, 0.8073, 0.8861], ["O", 0.5641, 0.7922, 0.934], ["Al", 0.8774, 0.3523, 0.5521], ["O", 0.2527, 0.6411, 0.8924], ["O", 0.3716, 0.9041, 0.4746], ["O", 0.8506, 0.7495, 0.6278], ["Al", 0.6366, 0.6432, 0.6909], ["O", 0.0346, 0.6117, 0.5074], ["O", 0.4546, 0.0435, 0.6259], ["O", 0.8944, 0.0834, 0.7648], ["O", 0.0576, 0.5645, 0.7499], ["O", 0.7433, 0.3669, 0.8432], ["Al", 0.7477, 0.103, 0.7547], ["O", 0.605, 0.3419, 0.7497], ["O", 0.5247, 0.5565, 0.8988], ["O", 0.7041, 0.5981, 0.6444], ["Al", 0.5738, 0.6881, 0.8198], ["Al", 0.7194, 0.0598, 0.8981], ["O", 0.7771, 0.9773, 0.9388], ["O", 0.0982, 0.1496, 0.5951], ["Al", 0.7318, 0.4624, 0.6268], ["Al", 0.5468, 0.2457, 0.7827], ["O", 0.5992, 0.7906, 0.6232], ["O", 0.4217, 0.3903, 0.5768], ["O", 0.2145, 0.3871, 0.7744], ["Al", 0.4664, 0.7417, 0.6363], ["O", 0.7806, 0.3694, 0.6661], ["O", 0.9339, 0.8535, 0.4768], ["Al", 0.9265, 0.054, 0.8205], ["Al", 0.7762, 0.2109, 0.8401], ["O", 0.7924, 0.0456, 0.8488], ["Al", 0.7616, 0.488, 0.8111], ["Al", 0.5601, 0.1498, 0.6284], ["O", 0.2694, 0.5738, 0.8063], ["Al", 0.7267, 0.3713, 0.7192], ["O", 0.6641, 0.8304, 0.5099]]}, "structure_after_r2scan_melt": {"lattice_angstrom": [[11.782, 0.0, 0.0], [0.0, 11.782, 0.0], [0.0, 0.0, 31.844]], "sites_fractional": [["Ga", 0.0638, 0.0176, 0.4644], ["In", 0.237, 0.2801, 0.4762], ["Ga", 0.9774, 0.4919, 0.4688], ["In", 0.2911, 0.7753, 0.4483], ["Ga", 0.4943, 0.0067, 0.4617], ["In", 0.7611, 0.2585, 0.466], ["Ga", 0.5032, 0.4642, 0.473], ["In", 0.7743, 0.7701, 0.4623], ["As", 0.1019, 0.3776, 0.4209], ["As", 0.38, 0.1487, 0.4224], ["As", 0.1241, 0.8778, 0.412], ["As", 0.407, 0.6128, 0.4195], ["As", 0.6183, 0.3639, 0.4177], ["As", 0.9012, 0.1198, 0.4265], ["As", 0.6162, 0.8757, 0.4191], ["As", 0.887, 0.6282, 0.4179], ["Ga", 0.0014, 0.247, 0.3718], ["In", 0.2628, 0.0136, 0.3708], ["Ga", 0.9991, 0.7504, 0.3683], ["In", 0.248, 0.5, 0.3731], ["Ga", 0.4956, 0.2511, 0.3703], ["In", 0.7534, 0.0063, 0.3729], ["Ga", 0.5048, 0.7475, 0.3704], ["In", 0.7497, 0.5022, 0.3727], ["As", 0.1151, 0.125, 0.3237], ["As", 0.385, 0.375, 0.3237], ["As", 0.1151, 0.625, 0.3237], ["As", 0.385, 0.875, 0.3237], ["As", 0.6151, 0.125, 0.3237], ["As", 0.885, 0.375, 0.3237], ["As", 0.6151, 0.625, 0.3237], ["As", 0.885, 0.875, 0.3237], ["Ga", 0.0, 0.0, 0.2775], ["In", 0.25, 0.25, 0.2775], ["Ga", 0.0, 0.5, 0.2775], ["In", 0.25, 0.75, 0.2775], ["Ga", 0.5, 0.0, 0.2775], ["In", 0.75, 0.25, 0.2775], ["Ga", 0.5, 0.5, 0.2775], ["In", 0.75, 0.75, 0.2775], ["As", 0.1151, 0.375, 0.2312], ["As", 0.385, 0.125, 0.2312], ["As", 0.1151, 0.875, 0.2312], ["As", 0.385, 0.625, 0.2312], ["As", 0.6151, 0.375, 0.2312], ["As", 0.885, 0.125, 0.2312], ["As", 0.6151, 0.875, 0.2312], ["As", 0.885, 0.625, 0.2312], ["Ga", 0.0, 0.25, 0.185], ["In", 0.25, 0.0, 0.185], ["Ga", 0.0, 0.75, 0.185], ["In", 0.25, 0.5, 0.185], ["Ga", 0.5, 0.25, 0.185], ["In", 0.75, 0.0, 0.185], ["Ga", 0.5, 0.75, 0.185], ["In", 0.75, 0.5, 0.185], ["As", 0.1151, 0.125, 0.1387], ["As", 0.385, 0.375, 0.1387], ["As", 0.1151, 0.625, 0.1387], ["As", 0.385, 0.875, 0.1387], ["As", 0.6151, 0.125, 0.1387], ["As", 0.885, 0.375, 0.1387], ["As", 0.6151, 0.625, 0.1387], ["As", 0.885, 0.875, 0.1387], ["Ga", 0.0058, 0.992, 0.0875], ["In", 0.2467, 0.2523, 0.0924], ["Ga", 0.9984, 0.5016, 0.093], ["In", 0.2459, 0.7532, 0.0894], ["Ga", 0.4923, 0.0021, 0.0895], ["In", 0.7519, 0.2498, 0.0896], ["Ga", 0.5036, 0.5017, 0.0877], ["In", 0.7462, 0.7538, 0.0884], ["As", 0.1063, 0.3785, 0.0466], ["As", 0.3746, 0.1321, 0.0432], ["As", 0.1336, 0.8881, 0.0395], ["As", 0.3777, 0.6266, 0.0384], ["As", 0.6345, 0.3957, 0.04], ["As", 0.8848, 0.117, 0.0395], ["As", 0.602, 0.8835, 0.0421], ["As", 0.8941, 0.6262, 0.0463], ["Ga", 0.9954, 0.2597, 0.996], ["In", 0.2528, 0.0558, 0.9785], ["Ga", 0.0271, 0.7341, 0.0012], ["In", 0.2242, 0.5074, 0.996], ["Ga", 0.5171, 0.2518, 0.0069], ["In", 0.7185, 0.0227, 0.9922], ["Ga", 0.456, 0.7919, 0.9954], ["In", 0.7781, 0.5232, 0.9878], ["O", 0.5358, 0.6261, 0.5979], ["O", 0.8405, 0.1333, 0.8935], ["O", 0.7014, 0.1816, 0.8205], ["Al", 0.5297, 0.1928, 0.9238], ["O", 0.0883, 0.707, 0.5691], ["O", 0.1455, 0.5604, 0.864], ["Al", 0.8047, 0.6036, 0.6064], ["O", 0.3822, 0.4521, 0.8621], ["Al", 0.7988, 0.8589, 0.561], ["Al", 0.2341, 0.6928, 0.6767], ["Al", 0.2097, 0.0659, 0.6955], ["O", 0.848, 0.4209, 0.4922], ["Al", 0.8523, 0.3213, 0.7098], ["O", 0.948, 0.5705, 0.6213], ["O", 0.0408, 0.3793, 0.8108], ["O", 0.395, 0.8525, 0.7909], ["Al", 0.9573, 0.7162, 0.7668], ["O", 0.7272, 0.9109, 0.9377], ["Al", 0.8051, 0.6372, 0.8446], ["O", 0.6894, 0.5676, 0.7542], ["O", 0.5246, 0.5128, 0.9203], ["Al", 0.3007, 0.5791, 0.8497], ["Al", 0.577, 0.5973, 0.6501], ["O", 0.2909, 0.0321, 0.7411], ["O", 0.2323, 0.8169, 0.7162], ["O", 0.3703, 0.4069, 0.4969], ["Al", 0.3446, 0.8913, 0.7399], ["Al", 0.1366, 0.2687, 0.7255], ["O", 0.063, 0.029, 0.7167], ["O", 0.9965, 0.2598, 0.712], ["O", 0.9095, 0.5371, 0.8267], ["Al", 0.0092, 0.8225, 0.543], ["Al", 0.1776, 0.626, 0.5331], ["O", 0.6953, 0.0136, 0.7555], ["O", 0.9383, 0.8899, 0.5844], ["O", 0.6394, 0.3202, 0.9003], ["Al", 0.1792, 0.8289, 0.8426], ["O", 0.9557, 0.9339, 0.8826], ["Al", 0.2398, 0.0796, 0.7901], ["O", 0.2089, 0.2556, 0.874], ["Al", 0.4248, 0.9526, 0.837], ["O", 0.9146, 0.4643, 0.6995], ["Al", 0.3965, 0.8913, 0.9184], ["O", 0.8558, 0.3378, 0.6414], ["Al", 0.5839, 0.2483, 0.5611], ["Al", 0.0236, 0.9325, 0.7826], ["O", 0.4479, 0.4313, 0.7266], ["O", 0.3663, 0.2969, 0.7903], ["Al", 0.7896, 0.5443, 0.7087], ["O", 0.295, 0.5598, 0.5601], ["Al", 0.4553, 0.6448, 0.9084], ["O", 0.4543, 0.325, 0.5668], ["O", 0.1583, 0.5572, 0.6534], ["O", 0.8319, 0.7397, 0.8823], ["O", 0.6215, 0.1088, 0.8921], ["Al", 0.7188, 0.3955, 0.6323], ["O", 0.6782, 0.5577, 0.8467], ["O", 0.8523, 0.6734, 0.7284], ["O", 0.0401, 0.1493, 0.8398], ["O", 0.1857, 0.9648, 0.6555], ["O", 0.3284, 0.4028, 0.6222], ["O", 0.8757, 0.7996, 0.5158], ["Al", 0.8057, 0.779, 0.9372], ["O", 0.9517, 0.8067, 0.9559], ["Al", 0.0456, 0.8872, 0.9225], ["Al", 0.8744, 0.8572, 0.8429], ["O", 0.9049, 0.9902, 0.8085], ["O", 0.6225, 0.0362, 0.6721], ["O", 0.4389, 0.7768, 0.5596], ["O", 0.172, 0.1121, 0.4918], ["O", 0.0321, 0.3894, 0.9069], ["Al", 0.7243, 0.7249, 0.7545], ["O", 0.5774, 0.3841, 0.8064], ["O", 0.88, 0.3446, 0.9697], ["Al", 0.4708, 0.3485, 0.6226], ["O", 0.7902, 0.497, 0.9211], ["Al", 0.1483, 0.0546, 0.5445], ["Al", 0.3256, 0.4051, 0.5535], ["Al", 0.5881, 0.8814, 0.6785], ["O", 0.1251, 0.2251, 0.9647], ["O", 0.4753, 0.598, 0.78], ["O", 0.091, 0.7562, 0.6606], ["O", 0.9389, 0.0636, 0.6441], ["O", 0.3999, 0.0266, 0.6383], ["Al", 0.9671, 0.4331, 0.6471], ["Al", 0.4744, 0.7307, 0.8072], ["Al", 0.6579, 0.4685, 0.897], ["O", 0.1944, 0.3306, 0.5455], ["O", 0.7882, 0.0229, 0.5629], ["O", 0.0201, 0.1372, 0.5659], ["Al", 0.1527, 0.3201, 0.9224], ["O", 0.7314, 0.5777, 0.6547], ["O", 0.6475, 0.8723, 0.5455], ["Al", 0.6035, 0.5289, 0.7973], ["O", 0.1221, 0.7819, 0.8933], ["O", 0.7556, 0.7256, 0.5834], ["Al", 0.3871, 0.6568, 0.5891], ["Al", 0.3245, 0.1585, 0.8792], ["O", 0.6306, 0.2967, 0.609], ["O", 0.3587, 0.903, 0.9724], ["O", 0.1323, 0.987, 0.9432], ["O", 0.5935, 0.1402, 0.9744], ["O", 0.5488, 0.4495, 0.6527], ["Al", 0.6832, 0.1089, 0.7151], ["O", 0.7087, 0.3886, 0.6962], ["O", 0.5132, 0.9177, 0.8833], ["O", 0.4535, 0.6672, 0.8545], ["Al", 0.4431, 0.3421, 0.832], ["Al", 0.4444, 0.5812, 0.7259], ["Al", 0.4095, 0.3986, 0.917], ["Al", 0.9345, 0.0688, 0.8601], ["Al", 0.1176, 0.2606, 0.828], ["O", 0.0177, 0.8006, 0.8158], ["O", 0.5436, 0.994, 0.8053], ["Al", 0.6462, 0.0211, 0.5451], ["O", 0.2668, 0.4103, 0.9397], ["O", 0.6831, 0.2966, 0.524], ["O", 0.3106, 0.8844, 0.8704], ["O", 0.3778, 0.0909, 0.9232], ["Al", 0.215, 0.4149, 0.6567], ["O", 0.2586, 0.503, 0.7935], ["O", 0.2527, 0.9437, 0.5638], ["O", 0.6142, 0.5185, 0.5067], ["O", 0.6787, 0.8287, 0.7182], ["Al", 0.1562, 0.6456, 0.9119], ["O", 0.5989, 0.0756, 0.4972], ["Al", 0.728, 0.4423, 0.5271], ["Al", 0.0724, 0.6543, 0.6225], ["O", 0.1132, 0.6275, 0.9653], ["O", 0.8101, 0.3458, 0.7711], ["Al", 0.6533, 0.964, 0.8937], ["O", 0.4629, 0.3036, 0.9558], ["O", 0.3218, 0.7044, 0.6334], ["Al", 0.889, 0.3858, 0.817], ["O", 0.492, 0.2406, 0.6624], ["O", 0.3377, 0.0791, 0.8322], ["Al", 0.3174, 0.4006, 0.7575], ["Al", 0.3354, 0.8536, 0.5325], ["Al", 0.1208, 0.2496, 0.5858], ["O", 0.5651, 0.1069, 0.5809], ["O", 0.737, 0.9369, 0.8487], ["O", 0.4789, 0.9062, 0.7176], ["O", 0.0855, 0.5514, 0.5024], ["O", 0.2065, 0.2048, 0.6833], ["Al", 0.0628, 0.5267, 0.8212], ["O", 0.2983, 0.6189, 0.7228], ["O", 0.0666, 0.6097, 0.7719], ["O", 0.4795, 0.762, 0.9391], ["Al", 0.9195, 0.0447, 0.592], ["O", 0.7344, 0.6865, 0.9682], ["O", 0.2174, 0.1346, 0.5885], ["O", 0.6082, 0.7753, 0.7893], ["Al", 0.2159, 0.6331, 0.7698], ["O", 0.0907, 0.3524, 0.628], ["O", 0.24, 0.7493, 0.511], ["O", 0.0066, 0.8394, 0.7383], ["O", 0.3871, 0.9068, 0.4845], ["O", 0.1611, 0.9554, 0.8049], ["Al", 0.2746, 0.0105, 0.6137], ["O", 0.4391, 0.257, 0.878], ["O", 0.3054, 0.625, 0.9083], ["O", 0.5239, 0.6601, 0.6929], ["Al", 0.7308, 0.2182, 0.8767], ["Al", 0.8895, 0.3779, 0.916], ["O", 0.8329, 0.3362, 0.8638], ["O", 0.8142, 0.1694, 0.707], ["Al", 0.5879, 0.77, 0.582], ["Al", 0.584, 0.9052, 0.7597], ["O", 0.1701, 0.2104, 0.7768], ["O", 0.214, 0.3965, 0.7158], ["O", 0.2484, 0.7074, 0.8164], ["Al", 0.5553, 0.3419, 0.7005], ["O", 0.588, 0.8285, 0.6304], ["O", 0.0645, 0.9404, 0.517], ["Al", 0.6729, 0.2847, 0.7823], ["Al", 0.6866, 0.037, 0.8106], ["O", 0.6076, 0.23, 0.7373], ["Al", 0.0949, 0.8769, 0.6939], ["Al", 0.521, 0.1044, 0.6374], ["O", 0.822, 0.7404, 0.8024], ["Al", 0.9539, 0.1196, 0.6924], ["O", 0.756, 0.4806, 0.5808]]}, "structure_after_r2scan": {"lattice_angstrom": [[11.782, 0.0, 0.0], [0.0, 11.782, 0.0], [0.0, 0.0, 31.844]], "sites_fractional": [["Ga", 0.0596, 0.0146, 0.4665], ["In", 0.2349, 0.2756, 0.4797], ["Ga", 0.977, 0.491, 0.4683], ["In", 0.2852, 0.778, 0.4498], ["Ga", 0.4908, 0.0116, 0.4685], ["In", 0.7646, 0.2708, 0.4626], ["Ga", 0.4908, 0.4727, 0.4716], ["In", 0.7674, 0.761, 0.4664], ["As", 0.1045, 0.372, 0.4219], ["As", 0.38, 0.1462, 0.4243], ["As", 0.122, 0.8804, 0.4126], ["As", 0.4004, 0.6156, 0.4186], ["As", 0.609, 0.3684, 0.4161], ["As", 0.8987, 0.1216, 0.4262], ["As", 0.6153, 0.8795, 0.4238], ["As", 0.8858, 0.6277, 0.4182], ["Ga", 0.002, 0.2482, 0.372], ["In", 0.2624, 0.0151, 0.371], ["Ga", 0.9989, 0.7495, 0.3692], ["In", 0.247, 0.4978, 0.3738], ["Ga", 0.4974, 0.2464, 0.3704], ["In", 0.7538, 0.0018, 0.3741], ["Ga", 0.5049, 0.7486, 0.3712], ["In", 0.7463, 0.4999, 0.3716], ["As", 0.1151, 0.125, 0.3237], ["As", 0.385, 0.375, 0.3237], ["As", 0.1151, 0.625, 0.3237], ["As", 0.385, 0.875, 0.3237], ["As", 0.6151, 0.125, 0.3237], ["As", 0.885, 0.375, 0.3237], ["As", 0.6151, 0.625, 0.3237], ["As", 0.885, 0.875, 0.3237], ["Ga", 0.0, 0.0, 0.2775], ["In", 0.25, 0.25, 0.2775], ["Ga", 0.0, 0.5, 0.2775], ["In", 0.25, 0.75, 0.2775], ["Ga", 0.5, 0.0, 0.2775], ["In", 0.75, 0.25, 0.2775], ["Ga", 0.5, 0.5, 0.2775], ["In", 0.75, 0.75, 0.2775], ["As", 0.1151, 0.375, 0.2312], ["As", 0.385, 0.125, 0.2312], ["As", 0.1151, 0.875, 0.2312], ["As", 0.385, 0.625, 0.2312], ["As", 0.6151, 0.375, 0.2312], ["As", 0.885, 0.125, 0.2312], ["As", 0.6151, 0.875, 0.2312], ["As", 0.885, 0.625, 0.2312], ["Ga", 0.0, 0.25, 0.185], ["In", 0.25, 0.0, 0.185], ["Ga", 0.0, 0.75, 0.185], ["In", 0.25, 0.5, 0.185], ["Ga", 0.5, 0.25, 0.185], ["In", 0.75, 0.0, 0.185], ["Ga", 0.5, 0.75, 0.185], ["In", 0.75, 0.5, 0.185], ["As", 0.1151, 0.125, 0.1387], ["As", 0.385, 0.375, 0.1387], ["As", 0.1151, 0.625, 0.1387], ["As", 0.385, 0.875, 0.1387], ["As", 0.6151, 0.125, 0.1387], ["As", 0.885, 0.375, 0.1387], ["As", 0.6151, 0.625, 0.1387], ["As", 0.885, 0.875, 0.1387], ["Ga", 0.0017, 0.9893, 0.089], ["In", 0.246, 0.2535, 0.0912], ["Ga", 0.9994, 0.5001, 0.0939], ["In", 0.2482, 0.7526, 0.0899], ["Ga", 0.4917, 0.0051, 0.0896], ["In", 0.7526, 0.25, 0.0879], ["Ga", 0.501, 0.5027, 0.0896], ["In", 0.7478, 0.7527, 0.0882], ["As", 0.0978, 0.3699, 0.047], ["As", 0.3683, 0.128, 0.0416], ["As", 0.1267, 0.8829, 0.0411], ["As", 0.3806, 0.6241, 0.0399], ["As", 0.6237, 0.3903, 0.0411], ["As", 0.8784, 0.109, 0.0403], ["As", 0.6015, 0.8794, 0.042], ["As", 0.8927, 0.6198, 0.0457], ["Ga", 0.9893, 0.2415, 0.9956], ["In", 0.2313, 0.0363, 0.9801], ["Ga", 0.0267, 0.7283, 0.0008], ["In", 0.223, 0.5012, 0.0011], ["Ga", 0.5025, 0.2513, 0.0039], ["In", 0.71, 0.0226, 0.9916], ["Ga", 0.456, 0.7884, 0.9952], ["In", 0.7555, 0.5241, 0.9908], ["O", 0.5347, 0.6128, 0.6007], ["O", 0.8823, 0.1352, 0.8791], ["O", 0.7048, 0.1698, 0.8209], ["Al", 0.556, 0.2079, 0.9203], ["O", 0.0834, 0.6933, 0.5699], ["O", 0.1684, 0.5385, 0.8665], ["Al", 0.8037, 0.5906, 0.6084], ["O", 0.3916, 0.4239, 0.8657], ["Al", 0.7971, 0.847, 0.5648], ["Al", 0.2368, 0.6845, 0.677], ["Al", 0.2662, 0.0552, 0.6905], ["O", 0.8423, 0.4249, 0.4915], ["Al", 0.856, 0.3019, 0.7186], ["O", 0.9469, 0.5533, 0.6204], ["O", 0.0438, 0.3627, 0.8189], ["O", 0.3927, 0.8366, 0.7933], ["Al", 0.9621, 0.6877, 0.7689], ["O", 0.7267, 0.9056, 0.9392], ["Al", 0.8054, 0.6266, 0.8465], ["O", 0.6864, 0.5509, 0.7561], ["O", 0.5336, 0.5162, 0.922], ["Al", 0.3142, 0.5453, 0.8439], ["Al", 0.5846, 0.569, 0.6499], ["O", 0.2928, 0.0201, 0.7432], ["O", 0.2389, 0.8067, 0.7145], ["O", 0.3643, 0.4041, 0.4979], ["Al", 0.3427, 0.8779, 0.7433], ["Al", 0.1425, 0.2515, 0.7234], ["O", 0.0441, 0.9982, 0.7276], ["O", 0.9982, 0.2361, 0.7155], ["O", 0.9138, 0.5276, 0.8334], ["Al", 0.0094, 0.8127, 0.5454], ["Al", 0.1779, 0.6167, 0.534], ["O", 0.6997, 0.9911, 0.7589], ["O", 0.9395, 0.8788, 0.5874], ["O", 0.6452, 0.3136, 0.8962], ["Al", 0.1856, 0.8008, 0.8402], ["O", 0.9661, 0.9155, 0.8797], ["Al", 0.2158, 0.0596, 0.7928], ["O", 0.212, 0.2474, 0.8771], ["Al", 0.4192, 0.9416, 0.8372], ["O", 0.9165, 0.4351, 0.6987], ["Al", 0.3833, 0.9021, 0.9194], ["O", 0.8502, 0.3267, 0.63], ["Al", 0.5677, 0.2158, 0.5494], ["Al", 0.0279, 0.9041, 0.7767], ["O", 0.4523, 0.4074, 0.7239], ["O", 0.3878, 0.2737, 0.7924], ["Al", 0.7878, 0.518, 0.7099], ["O", 0.2961, 0.55, 0.5615], ["Al", 0.4612, 0.6449, 0.9098], ["O", 0.4424, 0.2956, 0.5636], ["O", 0.1653, 0.5474, 0.6519], ["O", 0.8236, 0.7337, 0.8832], ["O", 0.6578, 0.1056, 0.8991], ["Al", 0.7156, 0.3676, 0.6173], ["O", 0.6773, 0.5461, 0.8484], ["O", 0.8566, 0.6407, 0.7315], ["O", 0.0902, 0.1054, 0.8305], ["O", 0.1773, 0.962, 0.6594], ["O", 0.3372, 0.3866, 0.6219], ["O", 0.8726, 0.7919, 0.5185], ["Al", 0.7985, 0.7697, 0.9382], ["O", 0.9446, 0.7833, 0.9544], ["Al", 0.0437, 0.8555, 0.9202], ["Al", 0.876, 0.8425, 0.8415], ["O", 0.9157, 0.9668, 0.806], ["O", 0.6149, 0.0192, 0.6777], ["O", 0.4385, 0.7627, 0.5609], ["O", 0.163, 0.11, 0.4952], ["O", 0.0374, 0.3919, 0.9123], ["Al", 0.7264, 0.7018, 0.7561], ["O", 0.5872, 0.3696, 0.8092], ["O", 0.8745, 0.3137, 0.9685], ["Al", 0.4789, 0.3201, 0.6188], ["O", 0.7878, 0.4882, 0.9255], ["Al", 0.1463, 0.0432, 0.5461], ["Al", 0.3242, 0.3935, 0.5566], ["Al", 0.5884, 0.8613, 0.6814], ["O", 0.1181, 0.204, 0.9644], ["O", 0.4722, 0.5771, 0.7808], ["O", 0.095, 0.7461, 0.6604], ["O", 0.9333, 0.0507, 0.6495], ["O", 0.3761, 0.0281, 0.6512], ["Al", 0.961, 0.4111, 0.6456], ["Al", 0.464, 0.7113, 0.807], ["Al", 0.6603, 0.4616, 0.8978], ["O", 0.194, 0.3174, 0.5476], ["O", 0.7793, 0.0062, 0.5715], ["O", 0.0209, 0.1219, 0.5704], ["Al", 0.1519, 0.3081, 0.9259], ["O", 0.7352, 0.5669, 0.6574], ["O", 0.6462, 0.8549, 0.5452], ["Al", 0.604, 0.5156, 0.7993], ["O", 0.1298, 0.7516, 0.8926], ["O", 0.7509, 0.7171, 0.5889], ["Al", 0.387, 0.6462, 0.5921], ["Al", 0.3229, 0.1399, 0.8791], ["O", 0.6266, 0.2677, 0.597], ["O", 0.3522, 0.8925, 0.9753], ["O", 0.1145, 0.9523, 0.9478], ["O", 0.5914, 0.148, 0.9732], ["O", 0.575, 0.4181, 0.6463], ["Al", 0.6832, 0.0903, 0.7192], ["O", 0.7147, 0.3736, 0.7059], ["O", 0.5058, 0.9364, 0.886], ["O", 0.4426, 0.6459, 0.8551], ["Al", 0.4592, 0.313, 0.8361], ["Al", 0.4418, 0.5584, 0.7264], ["Al", 0.3963, 0.4273, 0.9235], ["Al", 0.966, 0.0454, 0.852], ["Al", 0.1334, 0.2468, 0.8279], ["O", 0.0165, 0.772, 0.8167], ["O", 0.5418, 0.9789, 0.8062], ["Al", 0.6327, 0.0005, 0.557], ["O", 0.2599, 0.3968, 0.9474], ["O", 0.6667, 0.2989, 0.5176], ["O", 0.3123, 0.86, 0.8698], ["O", 0.3315, 0.054, 0.9229], ["Al", 0.219, 0.4064, 0.6565], ["O", 0.2714, 0.4715, 0.793], ["O", 0.2505, 0.9284, 0.5665], ["O", 0.6082, 0.5306, 0.5026], ["O", 0.6794, 0.8054, 0.7199], ["Al", 0.1764, 0.622, 0.915], ["O", 0.5763, 0.0836, 0.513], ["Al", 0.7142, 0.4439, 0.524], ["Al", 0.0703, 0.6406, 0.6239], ["O", 0.1235, 0.6245, 0.9678], ["O", 0.8209, 0.3299, 0.7763], ["Al", 0.6534, 0.9579, 0.895], ["O", 0.4638, 0.3082, 0.95], ["O", 0.322, 0.7039, 0.6341], ["Al", 0.8938, 0.3776, 0.8213], ["O", 0.4983, 0.2253, 0.663], ["O", 0.3241, 0.0618, 0.8317], ["Al", 0.3285, 0.3642, 0.7572], ["Al", 0.3358, 0.8407, 0.535], ["Al", 0.123, 0.236, 0.5886], ["O", 0.5406, 0.0749, 0.5895], ["O", 0.7364, 0.9266, 0.8498], ["O", 0.4796, 0.8806, 0.7208], ["O", 0.0867, 0.5453, 0.5018], ["O", 0.2106, 0.1845, 0.6832], ["Al", 0.0654, 0.5128, 0.8279], ["O", 0.2966, 0.602, 0.7219], ["O", 0.0701, 0.5774, 0.7764], ["O", 0.4803, 0.7674, 0.9372], ["Al", 0.9175, 0.031, 0.5973], ["O", 0.7181, 0.6823, 0.9691], ["O", 0.2209, 0.1216, 0.5895], ["O", 0.6022, 0.7524, 0.791], ["Al", 0.2165, 0.5963, 0.7687], ["O", 0.0935, 0.3402, 0.6299], ["O", 0.2427, 0.7383, 0.5121], ["O", 0.0181, 0.797, 0.7374], ["O", 0.383, 0.9058, 0.488], ["O", 0.1675, 0.9147, 0.7998], ["Al", 0.2639, 0.9959, 0.6158], ["O", 0.4568, 0.2071, 0.8754], ["O", 0.3247, 0.5874, 0.9197], ["O", 0.5197, 0.6303, 0.6912], ["Al", 0.7539, 0.2057, 0.8745], ["Al", 0.8938, 0.3781, 0.9196], ["O", 0.8353, 0.3385, 0.8681], ["O", 0.8147, 0.1529, 0.7127], ["Al", 0.5855, 0.7556, 0.584], ["Al", 0.5853, 0.8837, 0.7627], ["O", 0.1844, 0.2122, 0.7752], ["O", 0.2217, 0.3794, 0.7143], ["O", 0.2554, 0.6783, 0.8132], ["Al", 0.5675, 0.3236, 0.7004], ["O", 0.5796, 0.8339, 0.6296], ["O", 0.0662, 0.9306, 0.5181], ["Al", 0.678, 0.2728, 0.7829], ["Al", 0.6848, 0.0241, 0.8124], ["O", 0.6076, 0.2118, 0.7391], ["Al", 0.0996, 0.866, 0.6955], ["Al", 0.5144, 0.0834, 0.6439], ["O", 0.8196, 0.7234, 0.8023], ["Al", 0.9533, 0.0945, 0.6997], ["O", 0.7437, 0.4774, 0.5777]]}, "definitions": "The barrier for holes is the channel's valence edge less the insulator's, and that for electrons is the insulator's conduction edge less the channel's. By our own rule, the glass's valence edge passes over one filled level for every 20 anions, which in oxides usually puts it 0.2 to 0.7 eV under the highest, and with nitrogen can put it further. Its conduction edge passes over up to as many empty levels that are spread over fewer than ten atoms.", "run_times": ["r²SCAN and HSE06 on the channel's crystal in our DFT code (8 atoms): 279 s on 16 vCPUs (AMD EPYC).", "melt, quench and vibrations of the glass with PET-MAD, 6 runs (125 atoms): 1,840 to 2,189 s each on 4 vCPUs (Intel Xeon).", "r²SCAN relaxation of the glass in our DFT code, 6 runs (125 atoms): 111 to 282 s each on 16 vCPUs (AMD EPYC, Intel Xeon).", "levels of the glass in our DFT code, once with HSE06 and twice with dielectric-dependent PBE0, 6 runs (125 atoms): 141 to 354 s each on 16 vCPUs (AMD EPYC, Intel Xeon).", "melt and quench of the insulator on the channel with PET-MAD, 4 runs (270 atoms): 968 to 1,706 s each on 16 vCPUs (AMD EPYC, Intel Xeon).", "r²SCAN dynamics of the stack in our DFT code, 156 runs (270 atoms): 888 to 6,312 s each on 16 vCPUs (AMD EPYC, Intel Xeon).", "r²SCAN relaxation of the stack in our DFT code, 8 runs (270 atoms): 212 to 623 s each on 16 vCPUs (AMD EPYC, Intel Xeon)."]}